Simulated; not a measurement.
{"formula": "Y3Al5O12", "space_group": "Ia-3d", "property": "the electronic and static permittivities, Born charges and optical vibrations at Γ", "method": {"name": "the dielectric response, starting from the crystal as relaxed in r²SCAN", "program": "our DFT code", "run_in": "r²SCAN", "as_run": ["Our DFT code calculated the response to a field and the vibrations at Γ by perturbation theory in r²SCAN, for the relaxed crystal."], "by_quantity": ["birefringence: r²SCAN, of the electrons alone, at long wavelengths; in size", "refractive index: r²SCAN, of the electrons alone, at long wavelengths"], "in_general": "Perturbation theory gives the electronic permittivity and, except in most magnets, the Born charges. Where it can't take the ground state's functional, another stands in. Harmonic vibrations give the ions' part. Against measurements, r²SCAN's electronic permittivity was typically 5% off (HSE06's 2%), at worst 31% high or 66% low, and the top frequency 3%. Across 120 crystals, r²SCAN's static permittivity was typically 4% off below 20, and 21% above. Our DFT code gives the electrons' response and force constants. A repeat uses VASP. Our own scripts take slopes where runs give only forces or Berry phases, impose symmetry and sum rules, find the modes, and apply Gonze and Lee's formulas."}, "notes": ["Our DFT code calculated the response to a field and the vibrations at Γ by perturbation theory in r²SCAN, for the relaxed crystal."], "values": {"electronic_permittivity": 3.4, "static_permittivity": 11.1, "refractive_index": 1.844, "birefringence": 0, "lowest_optical_vibration_at_Γ_in_cm⁻¹": 120, "highest_vibration_at_Γ_without_the_longitudinal_shift_in_cm⁻¹": 867, "highest_vibration_at_Γ_with_the_longitudinal_shift_in_cm⁻¹": 867}, "structure": {"cell": {"a": 12.01}, "sites": [["Y", "24c", 0.125, 0, 0.25], ["Al", "16a", 0, 0, 0], ["Al", "24d", 0.375, 0, 0.25], ["O", "96h", 0.0307, 0.0504, 0.6489]], "relaxed_in": "r²SCAN", "starting_structure": "a measured one from the Crystallography Open Database"}, "notes_on_the_results": {"notes": ["Electronic permittivity ε∞, with the ions held: 3.40. Well below the gap and above the vibrations, the mean gives a refractive index of 1.844.", "Born charges in e, as means over directions: Y +3.66, Al1 +3.03 (principal values +2.85, +2.85 and +3.38), Al2 +2.69 (principal values +2.51, +2.51 and +3.03), O −2.09.", "Static permittivity, with the ions free and the cell held: 11.1. Of the 7.71 that the ions add to the mean, 1.68 comes from the vibration at 160 cm⁻¹ (kinetic energy 63% Y, 20% O and 17% Al), 1.15 from that at 453 cm⁻¹ (73% Al and 24% O) and 0.90 from that at 434 cm⁻¹ (64% O and 36% Al). The polar vibrations' mean frequency, weighted by what each adds and taken over inverse squares, is 261 cm⁻¹. That leaves out those under 160 cm⁻¹, which together add only 0.09.", "Optical vibrations at Γ, without the longitudinal shift, run from 120 to 867 cm⁻¹, and number 237. The lowest one's kinetic energy is 83% Y and 11% O, and the highest one's 59% O and 41% Al. With the field that a long polar wave brings, the polar vibrations reach 856 cm⁻¹ at most, so the highest frequency is still the 867 of one that isn't polar."]}, "run_times": {"this_calculation": ["Our DFT code, r²SCAN DFPT Γ-point phonons, permittivity and Born charges with their ground state (80 atoms, 3×3×3 k-mesh): 4.1 min on one H100 GPU."]}}